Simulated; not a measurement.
{"formula": "BaGeS3", "space_group": "P2_1/c", "property": "band gap", "method": {"name": "HSE06, without phonons or spin–orbit coupling, but for the values that name the coupling", "program": "dft", "known_error": "In our tests on 150 semiconductors to which it gave 1 to 4 eV, HSE06 missed the measured gap by 0.3 eV on average, and was up to about 1 eV too narrow in ionic ones."}, "notes": ["Coordinates of k are in the reciprocal axes of the conventional cell.", "The remaining notes are on the crystal's structure and ground state.", "A crystal with this formula and space group has been made, but this one began from another, predicted structure, and needn't have the same arrangement of atoms."], "caution": "The crystal's structure or ground state is in some doubt; see the notes after the results.", "structure": {"cell": {"a": 6.077, "b": 6.86, "c": 12.08, "beta": 98.88}, "sites": [["Ba", "4e", 0.1251, 0.1669, 0.1533], ["Ge", "4e", 0.4254, 0.6761, 0.0701], ["S", "4e", 0.0845, 0.7017, 0.1031], ["S", "4e", 0.3782, 0.078, 0.8598], ["S", "4e", 0.4207, 0.6221, 0.8825]], "relaxed_in": "r²SCAN+rVV10", "starting_structure": "a calculated one from the Alexandria database"}, "values": {"band_gap_eV": 2.92, "gap_type": "indirect", "valence_top_at": "zone-boundary point k = (0.5, 0, 0)", "conduction_bottom_at": "Γ", "least_direct_gap_eV": 3.04, "least_direct_gap_at": "Γ", "band_gap_with_spin_orbit_eV": 2.92}, "ground_state": {"method": "r²SCAN+rVV10", "program": "dft", "energy_above_hull_meV_per_atom": 37, "band_gap_eV": 2.27, "magnetic_order": "none"}, "notes_on_the_results": {"notes": ["Spin–orbit coupling doesn't change the gap in r²SCAN on this structure, and so is taken not to change HSE06's.", "The remaining notes are on the crystal's structure and ground state.", "The crystal's relaxation moved far from the starting structure.", "The crystal lies 37 meV per atom above another structure of this formula, one from the Materials Project in space group P2_1/c too but with its atoms arranged differently."]}, "run_times": {"this_property": ["HSE06 single point with band energies (20 atoms, 24 k-points, bands at 5 k-points): 27 s on 32 vCPUs (AMD EPYC).", "r²SCAN single point (20 atoms, 24 k-points): 12 s on 4 vCPUs (AMD EPYC).", "r²SCAN single point (20 atoms, 90 k-points): 12 s on 16 vCPUs (AMD EPYC).", "r²SCAN single point with band energies (20 atoms, 24 k-points, bands at 75 k-points): 19 s on 16 vCPUs (AMD EPYC).", "r²SCAN single point with band energies (20 atoms, 24 k-points, bands at 10 k-points): 18 s on 4 vCPUs (AMD EPYC).", "r²SCAN+SOC single point with band energies (20 atoms, 24 k-points, with a search for the band edges over many further k-points): 20 s on 16 vCPUs (AMD EPYC).", "Together these used 30 vCPU-minutes.", "Of these, the runs added for a study of the band edges with spin–orbit coupling (methods run: r²SCAN, r²SCAN+SOC) used 16 vCPU-minutes.", "A calculation may also rest on runs that weren't added for it."]}}